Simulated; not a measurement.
{"formula": "MoCr2MnAl2", "space_group": "P4mm", "property": "surface energy and work function", "of": {"face": "(1 0 0)", "termination": "half a plane of CrMnAl, with MoCrAl at 1.54 Å beneath it as cut"}, "method": {"name": "r²SCAN on a slab", "program": "dft", "known_error": "In our r²SCAN tests on four faces of Fe and Ni, work functions were 0.25 to 1.0 eV too low, and Fe's mean surface energy matched measurement; other magnets' are untested."}, "notes": ["The slab was started in the crystal's magnetic order, and no other was tried at the face.", "The surface stress is rough: in our test on one face of a metal, it went from 0.8 to 1.9 N/m with the mesh and the thickness.", "The moments are sizes, for each element's outermost atoms, however deep those lie. Each is within a sphere whose radius is about 0.4 of its atom's shortest bond, so a change in that bond at the face changes the value by that alone.", "The cut leaves half of one plane on each side, and a face that ends in a whole plane can have very different values.", "The cut breaks 14.7 Cr–Al (2.67 to 2.70 Å), 11.0 Mn–Al (2.61 to 2.95 Å), 7.4 Al–Al (3.08 Å), 7.4 Cr–Cr (2.53 Å), 7.4 Mo–Al (2.68 Å), 7.4 Mo–Mn (2.59 Å) and 3.7 Mo–Mo (3.08 Å) bonds per nm², for the two new faces together.", "The slab is bare and stoichiometric. A learned potential (PET-OMat) chose its cut and starting positions, from which r²SCAN relaxed it. A reconstruction may have been missed, and no other thickness was tried.", "The remaining notes are on the crystal's structure and ground state.", "r²SCAN puts the magnetic metals Cr, Fe and Co too low in energy beside many of their compounds, so one that has been made can seem unstable, most of all where that element is among its competing phases.", "r²SCAN can give a metal moments that are too large, or that the real one lacks, and can choose the wrong order.", "r²SCAN's large moments on Cr made several metals' volumes over 5% too large in our tests."], "structure": {"cell": {"a": 3.082, "c": 8.827}, "sites": [["Mo", "1a", 0, 0, 0], ["Cr", "1a", 0, 0, 0.3576], ["Cr", "1b", 0.5, 0.5, 0.5041], ["Mn", "1b", 0.5, 0.5, 0.8421], ["Al", "1a", 0, 0, 0.6786], ["Al", "1b", 0.5, 0.5, 0.1768]], "relaxed_in": "r²SCAN", "starting_structure": "a calculated one, made by putting other elements into a structure from the Materials Project or the Crystallography Open Database and relaxing it with the learned potential PET-OMat", "slab": {"atoms": 48, "thickness_A": 12.3, "surface_cell": {"a": 3.08, "b": 17.65, "gamma": 90.0}}}, "values": {"surface_energy_J_per_m2": 2.22, "work_function_eV": 4.06, "tensile_surface_stress_averaged_over_directions_N_per_m": 2.0, "outer_atoms_move_out_from_slab_middle_A": {"Cr": 0.07, "Mn": 0.06, "Al": -0.12}, "moment_within_spheres_of_topmost_atoms_μB": {"Cr": 3.47, "Mn": 3.85, "Mo": {"least": 0.62, "greatest": 1.15}}, "their_moment_within_spheres_in_the_crystal_μB": {"Cr": 2.46, "Mn": 2.67, "Mo": 0.83}}, "ground_state": {"method": "r²SCAN", "program": "dft", "energy_above_hull_meV_per_atom": 96, "magnetic_order": "ferrimagnetic"}, "notes_on_the_results": {"notes": ["Another cut of this face gives 2.15 J/m², as the mean of its two sides."]}, "run_times": {"this_property": ["The learned potential PET-OMat, first guess at the structure, which DFT may not use (6 atoms): 9 s on 4 vCPUs (AMD EPYC).", "The learned potential PET-OMat, screening and relaxations of candidate slabs, 3 runs (at most 96 atoms): from 47 s (1 face) to 2.8 min (14 faces) on 16 vCPUs (AMD EPYC), summing to 4.5 min.", "r²SCAN relaxation in a fixed cell, 6 runs (spin-polarised, cell with vacuum): from 51 s (12 atoms, 144 k-points, 4 steps) to 58 min (48 atoms, 36 k-points, 5 steps) on 16 vCPUs (AMD EPYC), summing to 1.9 h.", "r²SCAN single point, 11 runs (spin-polarised): from 38 s (12 atoms, 324 k-points, cell with vacuum) to 41 min (48 atoms, 72 k-points, cell with vacuum) on 16 vCPUs, summing to 87 min.", "Together these used 56 vCPU-hours.", "These runs were for 6 cuts of its faces together."]}}